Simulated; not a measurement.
{"formula": "CaSn2Bi", "space_group": "P4/mmm", "property": "Bader charges", "method": {"name": "r²SCAN+rVV10, with Bader's analysis of the density", "program": "our DFT code", "known_error": "In our tests on over 100 crystals, our DFT code's and VASP's mean charges of an element differed by 0.01 e in the median, and by about 0.3 e at most, in perchlorates, where our DFT code's match a calculation with all the electrons."}, "notes": ["A Bader charge is not an oxidation state: in a salt it's usually smaller, and in an alloy it also counts how the atoms share the space.", "Our own script averages the atoms' charges, and gives any maximum of the density on a bond between two like atoms of a non-metal or metalloid to those atoms.", "Electrons between the atoms, as in an electride, count as an atom's unless the density has a maximum there.", "The values leave out spin–orbit coupling."], "structure": {"cell": {"a": 4.678, "c": 5.066}, "sites": [["Ca", "1a", 0, 0, 0], ["Sn", "2e", 0, 0.5, 0.5], ["Bi", "1c", 0.5, 0.5, 0]], "relaxed_in": "r²SCAN+rVV10", "starting_structure": "a calculated one from the Alexandria database"}, "values": {"mean_charges_e": {"Ca": 1.35, "Sn": -0.35, "Bi": -0.64}, "mean_basin_volumes_Å3": {"Ca": 14.7, "Sn": 30.8, "Bi": 34.7}}, "ground_state": {"method": "r²SCAN+rVV10", "program": "our DFT code", "energy_above_hull_meV_per_atom": 74, "magnetic_order": "none"}, "run_times": {"this_property": ["Our DFT code, r²SCAN+rVV10 single point with Bader charges (4 atoms, 1,764 k-points): 20 s on 4 vCPUs (AMD EPYC)."]}}